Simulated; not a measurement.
{"formula": "Nb2V3Fe", "space_group": "R-3m", "property": "magnetic ground state among collinear orders", "method": {"name": "r²SCAN", "program": "dft", "known_error": "On metals of V to Ni other than oxides and halides in our tests, it told rightly whether a magnet has a net moment or is an antiferromagnet in 82 of 96, made strong magnets' net moments 14% too large on average, and gave moments to 13 of 22 that have no magnetic order. Its competing phases and elements may have used any of our builds. Put on one zero, their energies agreed within 0.13 meV per atom in nine of ten, but about one magnetic run in fifty ended in another state."}, "notes": ["The moments are spins alone, and a site's is that within a sphere whose radius is about 0.4 of its atom's shortest bond.", "Plain r²SCAN's moments in the antiferromagnetic metals that we tested were about right where the measured ones are large, but 1 to 2 μB too high where those are about 2 μB or less. Plain r²SCAN also gives moments, small or large, to many metals that have no magnetic order."], "caution": "Some of these results are doubtful; see the notes after them.", "values": {"magnetic_order": "antiferromagnetic", "kind_of_order_is_decided_in_this_method": true, "net_moment_μB_per_formula_unit": 0.0, "site_moments_μB": {"Nb": [0.06, -0.06], "Fe": [1.65, -1.65]}, "list_of_orders": [{"order": "the ground state's order (spins opposed in all of the Fe–Fe pairs at 4.96 Å and none at 5.01 Å)", "energy_meV_per_magnetic_atom": -15.6}, {"order": "parallel spins", "energy_meV_per_magnetic_atom": 0}, {"order": "spins opposed in 1/3 of the Fe–Fe pairs at 4.96 Å and 2/3 at 5.01 Å", "energy_meV_per_magnetic_atom": 4.6}, {"order": "spins opposed in 2/3 of the Fe–Fe pairs at 4.96 Å and 2/3 at 5.01 Å", "energy_meV_per_magnetic_atom": 11.0}]}, "structure": {"cell": {"a": 5.012, "c": 12.08}, "sites": [["Nb", "6c", 0, 0, 0.3733], ["V", "9d", 0.5, 0, 0.5], ["Fe", "3a", 0, 0, 0]], "relaxed_in": "r²SCAN", "starting_structure": "a calculated one from the Alexandria database"}, "ground_state": {"method": "r²SCAN", "program": "dft", "energy_above_hull_meV_per_atom": 0}, "notes_on_the_results": {"notes": ["By their coarse meshes of k-points, the list's energies can be several meV off.", "Spins are opposed in all of the Fe–Fe pairs at 4.96 Å and in none at 5.01 Å. The spins form alternating (001) layers, 4.0 Å apart.", "This is the lowest state found from 15 collinear starts. The list's distances and energies, per Fe, are from rougher runs with fewer k-points, on the structure relaxed from parallel spins. With the two compared states relaxed and with the full k-points, this state lies 18.3 meV per Fe below parallel spins. The list leaves out the state without moments, which lies at +41."]}}